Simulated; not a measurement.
{"formula": "V4GaSn", "space_group": "P4/mmm", "property": "plasma frequency and Fermi velocity", "method": {"name": "r²SCAN", "program": "The DFT code and BoltzTraP2 26.3.1", "known_error": "In our tests on 28 metals, its plasma frequencies missed the measured ones by 13% in the median and were mostly too high, most of all in the magnets Fe and FeSn, at 1.7 and 2.6 times the measured."}, "notes": ["BoltzTraP2 interpolated the bands from 528 irreducible k-points. The sums over the Fermi surface are at 300 K, without spin–orbit coupling. The plasma frequency is Drude's, unscreened. All electrons are taken to have one mean free path λ, which isn't calculated. Correlations that make electrons heavier are left out.", "These are the figures of the magnetic order that is given, and can change much with that order.", "The remaining notes are on the crystal's structure and ground state.", "r²SCAN can give a metal moments that are too large, or that the real one lacks, and can choose the wrong order.", "r²SCAN's large moments on V made several metals' volumes over 5% too large in our tests."], "values": {"plasma_frequency_eV": 1.88, "rms_fermi_velocity_1e5_m_per_s": 1.65, "resistivity_times_mean_free_path_1e-16_ohm_m2": 24.4, "lowest_plasma_frequency_eV": 0.77, "highest_plasma_frequency_eV": 2.23, "resistivity_times_mean_free_path_along_best_axis_1e-16_ohm_m2": 17.3, "resistivity_times_mean_free_path_along_worst_axis_1e-16_ohm_m2": 131}, "structure": {"cell": {"a": 3.249, "c": 8.65}, "sites": [["V", "2g", 0, 0, 0.3108], ["V", "2h", 0.5, 0.5, 0.1662], ["Ga", "1a", 0, 0, 0], ["Sn", "1d", 0.5, 0.5, 0.5]], "relaxed_in": "r²SCAN", "starting_structure": "a calculated one from the Open Quantum Materials Database"}, "ground_state": {"method": "r²SCAN", "program": "dft", "energy_above_hull_meV_per_atom": 34, "magnetic_order": "antiferromagnetic"}, "notes_on_the_results": {"notes": ["The plasma frequency is 2.23 eV in the ab plane and 0.77 along c, with a root mean square of 1.88. On their own k-mesh, these sums have 0.75 states per eV and atom at the Fermi level.", "The resistivity times λ is 17.3 × 10⁻¹⁶ Ω m² in the ab plane and 131 along c, with a harmonic mean of 24.4."]}, "run_times": {"this_property": ["r²SCAN single point with band energies (6 atoms, 968 k-points, bands at 92 k-points, spin-polarised): 20 s on 4 vCPUs (AMD EPYC).", "r²SCAN single point with band energies, 4 runs (6 atoms, 968 k-points, spin-polarised): from 14 s (bands at 216 k-points) to 23 s (bands at 320 k-points) on 16 vCPUs (AMD EPYC), summing to 77 s.", "BoltzTraP2, band interpolation and Boltzmann transport, 3 runs (6 atoms, 12 bands): from 6 s (92 irreducible k-points) to 10 s (528 irreducible k-points) on 4 vCPUs (AMD EPYC), summing to 22 s.", "Together these used 23 vCPU-minutes."]}}